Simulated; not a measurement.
{"formula": "Zn2GeSiAs4", "space_group": "I-42m", "property": "Seebeck coefficient against doping and temperature", "of": {"carriers": "electrons"}, "method": {"name": "Boltzmann equation at a constant relaxation time, on HSE06's bands with spin–orbit coupling, as our own script fitted them to its levels and r²SCAN's", "program": "The DFT code and BoltzTraP2 26.3.1", "known_error": "In our tests on five undoped semimetals at 300 K, it had the wrong sign in two, and missed the measured coefficients by 8 to 79 μV/K, while it gave another, Fe₂VAl, a false gap of about 1 eV. In later tests with the DFT code on ScAs and WSi₂, whose bands overlap by over 1 eV, it had the right signs, and missed their small coefficients by up to 7 μV/K. In our tests on 16 doped crystals with gaps under 1 eV in r²SCAN, it missed 66 measured coefficients by 20 μV/K in the median, and nine in ten by under 70."}, "notes": ["BoltzTraP2 interpolated the bands from 268 k-points that symmetry leaves distinct, and misses further points near the edges by about 1 meV.", "The undoped values hang on the gap, and the coefficient above all on the assumption that electrons and holes have the same relaxation time. At 300 K they hold only for a perfect crystal, since a real one's defects can outnumber so few carriers.", "Each mass is that of one parabolic band with as many electrons and the same conductivity or Seebeck coefficient. Those are of the electrons alone, and count the undoped crystal's own among them.", "The values without an axis are for grains of all orientations side by side.", "While one sign of carrier conducts, the coefficient depends on how the relaxation time changes with energy, and not on its length. The second set of values has scattering in proportion to the density of states, which in doped crystals missed measurements by more, nearly always falling short, and sometimes had the wrong sign.", "Doping only moves the Fermi level in the static crystal's bands, which is crude at 10²¹ per cm³. Phonon drag and polarons are left out, and whether the crystal can be so doped or so heated isn't calculated."], "caution": "Some of these results are doubtful; see the notes after them.", "structure": {"cell": {"a": 5.563, "c": 11.353}, "sites": [["Zn", "4d", 0, 0.5, 0.25], ["Ge", "2a", 0, 0, 0], ["Si", "2b", 0, 0, 0.5], ["As", "8i", 0.2434, 0.2434, 0.3743]], "relaxed_in": "r²SCAN", "starting_structure": "a calculated one from the Alexandria database"}, "values": {"net_doping_per_cm3": [1e+18, 1e+19, 1e+20, 1e+21], "seebeck_coefficient_microvolt_per_K": {"300 K": [-326, -148, -47, null], "600 K": [-340, -234, -92, null], "900 K": [-149, -255, -134, null]}, "seebeck_coefficient_with_scattering_by_density_of_states_microvolt_per_K": {"300 K": [-274, -102, -17, null], "600 K": [-316, -173, -39, null], "900 K": [-225, -205, -63, null]}, "seebeck_coefficient_by_axis_microvolt_per_K": {"a": {"300 K": [-327, -149, -48, null], "600 K": [-344, -236, -94, null], "900 K": [-158, -260, -139, null]}, "c": {"300 K": [-323, -145, -44, null], "600 K": [-332, -229, -85, null], "900 K": [-121, -241, -120, null]}}, "conductivity_over_relaxation_time_1e18_per_ohm_m_s": {"300 K": [0.17, 1.6, 14, null], "600 K": [0.2, 1.6, 14, null], "900 K": [0.75, 1.6, 13, null]}, "conductivity_over_relaxation_time_by_axis_1e18_per_ohm_m_s": {"a": {"300 K": [0.18, 1.8, 16, null], "600 K": [0.22, 1.7, 16, null], "900 K": [0.84, 1.8, 15, null]}, "c": {"300 K": [0.13, 1.3, 10, null], "600 K": [0.15, 1.2, 9.8, null], "900 K": [0.57, 1.2, 9.0, null]}}, "undoped_seebeck_coefficient_microvolt_per_K": {"300 K": -217, "600 K": -151, "900 K": -107}, "undoped_seebeck_coefficient_with_scattering_by_density_of_states_microvolt_per_K": {"300 K": -197, "600 K": -257, "900 K": -215}, "undoped_seebeck_coefficient_by_axis_microvolt_per_K": {"a": {"300 K": -202, "600 K": -157, "900 K": -117}, "c": {"300 K": -261, "600 K": -133, "900 K": -78}}, "undoped_conductivity_over_relaxation_time_1e18_per_ohm_m_s": {"300 K": 0.001, "600 K": 0.11, "900 K": 0.7}, "undoped_conductivity_over_relaxation_time_by_axis_1e18_per_ohm_m_s": {"a": {"300 K": 0.0011, "600 K": 0.12, "900 K": 0.78}, "c": {"300 K": 0.00076, "600 K": 0.083, "900 K": 0.54}}, "undoped_carriers_of_each_sign_per_cm3": {"300 K": 3800000000000000.0, "600 K": 4.6e+17, "900 K": 3.3e+18}, "fermi_level_above_the_conduction_band_bottom_eV": {"300 K": [-0.03, 0.05, 0.24, null], "600 K": [-0.11, 0.01, 0.23, null], "900 K": [-0.13, -0.04, 0.2, null]}, "conductivity_mass_in_electron_masses": {"300 K": [0.17, 0.17, 0.2, null], "600 K": [0.18, 0.18, 0.21, null], "900 K": [0.19, 0.2, 0.22, null]}, "seebeck_mass_in_electron_masses": {"300 K": [0.27, 0.28, 0.34, null], "600 K": [0.29, 0.3, 0.35, null], "900 K": [0.32, 0.33, 0.38, null]}, "highest_power_factor_over_relaxation_time_1e10_W_per_m_K2_s": {"300 K": 3.6, "600 K": 12, "900 K": 30}, "doping_at_that_power_factor_per_cm3": {"300 K": 2e+19, "600 K": 4e+20, "900 K": 5e+20}, "seebeck_coefficient_at_that_power_factor_microvolt_per_K": {"300 K": -113, "600 K": -52, "900 K": -79}, "with_a_coefficient_of_at_least_100_microvolt_per_K": {"highest_power_factor_over_relaxation_time_1e10_W_per_m_K2_s": {"600 K": 12, "900 K": 25}, "doping_at_that_power_factor_per_cm3": {"600 K": 7e+19, "900 K": 2e+20}, "seebeck_coefficient_at_that_power_factor_microvolt_per_K": {"600 K": -110, "900 K": -100}}, "gap_of_these_bands_eV": 0.35}, "ground_state": {"method": "r²SCAN", "program": "dft", "energy_above_hull_meV_per_atom": 35, "magnetic_order": "none"}, "notes_on_the_results": {"notes": ["The bands are r²SCAN's, corrected by a fit to HSE06's own levels at 50 k-points. Near the edges the fit misses a point that is left out of it by about 3 meV, on average.", "The bands have a gap of 0.35 eV, against an overlap of 0.03 eV in r²SCAN with spin–orbit coupling. HSE06 was made self-consistent on a thin k-mesh, which can widen a narrow gap by about 0.05 eV.", "Within 0.3 eV of their bottom, the conduction bands have minima at the zone-boundary point k = (0.5, 0.5, 0) (2 valleys) and at Γ (one valley, 0.12 eV higher). Here k is in the reciprocal axes of the conventional cell. Valleys with a barrier of under 15 meV between them count as one.", "The undoped crystal's own electrons and holes change the coefficient by 10 μV/K or more up to 10¹⁸ per cm³ at 600 K and up to 10¹⁹ at 900 K, and the second set's often at heavier doping and lower temperature too. Those values hang on the gap, and on giving electrons and holes the same relaxation time.", "A null Seebeck coefficient at one doping is where the Fermi level would lie over 0.5 eV beyond the gap, which wasn't calculated.", "The highest power factor is sought among the dopings of 10¹⁷ to 10²¹ per cm³ that give the coefficient the carriers' own sign, and leave the Fermi level within 0.5 eV of the gap. At 600 and 900 K it is still rising at one of those limits. At 600 and 900 K its coefficient is under 100 μV/K in size, so the carriers' own conduction of heat would leave a poor thermoelectric.", "The remaining notes are on the crystal's structure and ground state.", "In r²SCAN, a gap as narrow as this crystal's is often half the real one, or less."]}, "run_times": {"this_property": ["r²SCAN+SOC single point with band energies, 5 runs (8 atoms, 288 k-points): from 8 s (bands at 6 k-points) to 37 s (bands at 90 k-points) on 16 vCPUs (AMD EPYC), summing to 2.2 min.", "Gaussian-process model of a hybrid's correction to the bands, 4 runs: 1 to 2 s each on 4 vCPUs (Intel Xeon), summing to 7 s.", "HSE06+SOC single point with band energies, 3 runs (8 atoms, 3×3×3 k-mesh, light settings): from 89 s (bands at 13 k-points) to 2.0 min (bands at 18 k-points) on 16 vCPUs (AMD EPYC), summing to 5.1 min.", "BoltzTraP2, band interpolation and Boltzmann transport (8 atoms, 10 bands, 268 irreducible k-points): 10 s on 4 vCPUs (Intel Xeon).", "BoltzTraP2, band interpolation and search for valleys (8 atoms, 10 bands, 268 irreducible k-points): 10 s on 4 vCPUs (Intel Xeon).", "Together these used 2.0 vCPU-hours."]}}